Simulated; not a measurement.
{"formula": "PtSc6I10", "space_group": "P-1", "property": "electric field gradients and quadrupole couplings", "method": {"name": "r²SCAN+rVV10", "program": "dft", "known_error": "In our tests on 74 crystals, 83 quadrupole couplings of various elements lay typically 10% from the measured ones, and within 25% four times in five, though small ones can be far off."}, "notes": ["The gradients are for atoms at rest. Vzz is the tensor's principal value of largest size. A coupling is the size of eQVzz/h, for the isotope's tabulated quadrupole moment Q (Stone, IAEA, INDC(NDS)-0833, 2021). A site's number counts its element's sites in the structure's order.", "Spin–orbit coupling is left out, which can move the gradients at and beside Pt and I. In our tests it moved some heavy elements' by next to nothing, and Bi's in Bi₂Se₃ by over half."], "caution": "Some of these results are doubtful; see the notes after them.", "values": {"sites": {"Pt": {"Vzz_1e21_V_per_m2": null}, "Sc1": {"Vzz_1e21_V_per_m2": -3.32, "asymmetry": 0.39, "isotope": "45Sc", "quadrupole_coupling_size_MHz": 17.7, "highest_NQR_line_MHz": 3.73}, "Sc2": {"Vzz_1e21_V_per_m2": -3.86, "asymmetry": 0.23, "isotope": "45Sc", "quadrupole_coupling_size_MHz": 20.5, "highest_NQR_line_MHz": 4.37}, "Sc3": {"Vzz_1e21_V_per_m2": -4.19, "asymmetry": 0.54, "isotope": "45Sc", "quadrupole_coupling_size_MHz": 22.3, "highest_NQR_line_MHz": 4.63}, "I1": {"Vzz_1e21_V_per_m2": -22.4, "asymmetry": 0.84, "Vzz_axis": "at 87° to its shortest bond (to Sc)", "isotope": "127I", "quadrupole_coupling_size_MHz": 372, "highest_NQR_line_MHz": 101}, "I2": {"Vzz_1e21_V_per_m2": 5.58, "asymmetry": 0.19, "Vzz_axis": "at 52° to its shortest bond (to Sc)", "isotope": "127I", "quadrupole_coupling_size_MHz": 92.8, "highest_NQR_line_MHz": 27.6}, "I3": {"Vzz_1e21_V_per_m2": -22.8, "asymmetry": 0.83, "Vzz_axis": "at 89° to its shortest bond (to Sc)", "isotope": "127I", "quadrupole_coupling_size_MHz": 379, "highest_NQR_line_MHz": 103}, "I4": {"Vzz_1e21_V_per_m2": -14.7, "asymmetry": 0.32, "Vzz_axis": "at 88° to its shortest bond (to Sc)", "isotope": "127I", "quadrupole_coupling_size_MHz": 244, "highest_NQR_line_MHz": 71.8}, "I5": {"Vzz_1e21_V_per_m2": 11.5, "asymmetry": 0.12, "Vzz_axis": "at 70° to its shortest bond (to Sc)", "isotope": "127I", "quadrupole_coupling_size_MHz": 192, "highest_NQR_line_MHz": 57.3}}}, "structure": {"cell": {"a": 7.239, "b": 9.191, "c": 9.218, "alpha": 107.27, "beta": 97, "gamma": 104.65}, "sites": [["Pt", "1a", 0, 0, 0], ["Sc", "2i", 0.0277, 0.7135, 0.9146], ["Sc", "2i", 0.1121, 0.0382, 0.7567], ["Sc", "2i", 0.3519, 0.1255, 0.1649], ["I", "2i", 0.0875, 0.3706, 0.8185], ["I", "2i", 0.2109, 0.736, 0.6479], ["I", "2i", 0.2649, 0.0899, 0.4629], ["I", "2i", 0.3573, 0.4532, 0.2741], ["I", "2i", 0.454, 0.8156, 0.0939]], "relaxed_in": "r²SCAN+rVV10", "starting_structure": "a guess, made by putting other elements into another crystal's structure, and relaxing or resizing it with learned potentials"}, "ground_state": {"method": "r²SCAN+rVV10", "program": "dft", "energy_above_hull_meV_per_atom": 0, "magnetic_order": "none"}, "notes_on_the_results": {"notes": ["In 10²¹ V/m², Vzz comes out as −2.81 (asymmetry 0.60) at Pt. That isn't given as a value, since it's what is left of large parts that cancel, on which our codes have disagreed.", "By Löwdin's projections, I1's p orbital along the axis of Vzz holds 1.90 electrons, and the two across it 1.76 each on average; I3's p orbital along the axis of Vzz holds 1.89 electrons, and the two across it 1.76 each on average; I4's p orbital along the axis of Vzz holds 1.87 electrons, and the two across it 1.75 each on average. These counts move charge from anions to cations, so they compare only between sites with like neighbours, and to about 0.03 electron. In our tests an imbalance of under 0.2 electron followed the gradient poorly.", "Where the asymmetry is near 1, Vzz's sign and axis say little.", "The remaining notes are on the crystal's structure and ground state.", "In our tests on compounds of Rh, Ir, Pd, Pt or Au with oxygen or a halogen, so narrow a gap in r²SCAN+rVV10 was typically 45 to 65% narrower than HSE06's, which may itself be too wide."]}, "run_times": {"this_property": ["r²SCAN+rVV10 single point with electric field gradients (17 atoms, 80 k-points): 30 s on 16 vCPUs (Intel Xeon).", "r²SCAN+rVV10 single point (17 atoms, 80 k-points): 38 s on 16 vCPUs (Intel Xeon).", "Together these used 18 vCPU-minutes."]}}